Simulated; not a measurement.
{"formula": "Bi6AuO12", "space_group": "R-3", "property": "electric field gradients and quadrupole couplings", "method": {"name": "r²SCAN", "program": "dft", "known_error": "These runs use the DFT code's usual PAW data, as the ground state did."}, "notes": ["Spin–orbit coupling is left out, which can move the gradients at and beside Bi and Au. In our tests it moved some heavy elements' by next to nothing, and Bi's in Bi₂Se₃ by over half.", "The gradients are those of the magnetic state, whose order, uneven filling of the orbitals or slight distortion can give a site a gradient or an asymmetry that the structure's symmetry forbids. Where it makes a site's atoms differ, the largest is given. An NQR line leaves out the hyperfine field of that order, which would split it.", "The remaining notes are on the crystal's structure and ground state.", "Without a U, r²SCAN can turn an insulating oxide or halide with moments into a metal.", "r²SCAN can give a metal moments that are too large, or that the real one lacks, and can choose the wrong order."], "caution": "Some of these results are doubtful; see the notes after them.", "structure": {"cell": {"a": 10.279, "c": 9.402}, "sites": [["Bi", "18f", 0.0487, 0.2449, 0.6586], ["Au", "3a", 0, 0, 0], ["O", "18f", 0.0392, 0.2058, 0.3895], ["O", "18f", 0.0471, 0.1855, 0.8856]], "relaxed_in": "r²SCAN", "starting_structure": "a calculated one from the Alexandria database"}, "values": {"sites": {"Bi": {"Vzz_1e21_V_per_m2": -14.0, "asymmetry": 0.87, "Vzz_axis": "at 38° to its shortest bond (to O)", "isotope": "209Bi", "quadrupole_coupling_size_MHz": 143, "highest_NQR_line_MHz": 22.3}, "Au": {"Vzz_1e21_V_per_m2": 2.11, "asymmetry": 0.0, "isotope": "197Au", "quadrupole_coupling_size_MHz": 27.9, "highest_NQR_line_MHz": 14.0}, "O1": {"Vzz_1e21_V_per_m2": -5.71, "asymmetry": 0.83, "isotope": "17O", "quadrupole_coupling_size_MHz": 3.53, "highest_NQR_line_MHz": 0.961}, "O2": {"Vzz_1e21_V_per_m2": 14.4, "asymmetry": 0.32, "isotope": "17O", "quadrupole_coupling_size_MHz": 8.89, "highest_NQR_line_MHz": 2.61}}}, "ground_state": {"method": "r²SCAN", "program": "dft", "energy_above_hull_meV_per_atom": 103, "magnetic_order": "ferromagnetic"}, "notes_on_the_results": {"notes": ["The gradients are for atoms at rest. Vzz is the tensor's principal value of largest size. A coupling is the size of eQVzz/h, for the isotope's tabulated quadrupole moment Q (Stone, IAEA, INDC(NDS)-0833, 2021, and for Bi arXiv:2503.19488). A site's number counts its element's sites in the structure's order.", "By Löwdin's projections in the DFT code, Bi's p orbital along the axis of Vzz holds 0.58 electrons, and the two across it 0.53 each on average. These counts move charge from anions to cations, so they compare only between sites with like neighbours, and to about 0.03 electron. In our tests an imbalance of under 0.2 electron followed the gradient poorly.", "The gradient at Au is less sure than the known error says. Those of linear gold(I) were 11 to 38% too small, and those of square-planar gold(III) up to 1.9 mm/s off, most of all where the measured one is near zero.", "At Au, O1 and O2, a coarser mesh of k-points may change the gradient by up to a quarter, or by 0.04 × 10²¹ V/m² where it is small.", "Where the asymmetry is near 1, Vzz's sign and axis say little.", "The remaining notes are on the crystal's structure and ground state.", "The ground state's Fermi level lies about 0.1 eV below a gap of about 1.1 eV, with 1 hole between them for every 19 atoms."]}, "run_times": {"this_property": ["r²SCAN single point with electric field gradients (19 atoms, 800 k-points, spin-polarised): 3.2 min on 16 vCPUs (Intel Xeon).", "r²SCAN single point with electric field gradients on a coarser k-mesh as a check (19 atoms, 325 k-points, spin-polarised): 77 s on 16 vCPUs (Intel Xeon).", "r²SCAN single point (19 atoms, 325 k-points, spin-polarised): 62 s on 16 vCPUs (Intel Xeon).", "Together these used 88 vCPU-minutes."]}}